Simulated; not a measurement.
{"series": "Ti(CH3)2Cp2* → Ti(cyclo[CCHCHCHCH])(CH3)2(Cp)* + H* (Cp is cyclopentadienyl, C5H5), on the clean faces of conductors", "what_changes": "the face", "about": "These values are gathered from the members' own records, and the series may have further members that aren't given here. A pair of members is compared in the methods that have both. The methods disagree on it if two put it in opposite orders, each by more than any stated margin, and it's otherwise too close to tell if one is within that margin. Signs are counted likewise. A percentage is null where the mean size is within the margin. Agreement between methods doesn't show that they're right.", "quantities": [{"quantity": "the reaction's energy, in eV", "methods_and_checks": ["Plane-wave PAW DFT. rev-vdW-DF2 made the structures and vibrations, from starts that learned potentials proposed, and r²SCAN+rVV10, optB88-vdW and RPBE are single points on those structures. optB88-vdW is close kin to rev-vdW-DF2, so their agreement shows little, and RPBE has no dispersion, so it binds large fragments too weakly. A star marks what is adsorbed. Each fragment is alone in its cell on a clean face, where a film that grows is crowded and rough. Energies are electronic, with no zero-point energy unless they say so. Against 9 binding energies of H, O and small molecules on Ru, Rh and Ir, derived from measurements, the mean absolute error was 0.33 eV (29% of the mean size) in rev-vdW-DF2, 0.49 (43%) in r²SCAN+rVV10, 0.33 (29%) in optB88-vdW and 0.29 (25%) in RPBE. In rev-vdW-DF2, all of them were too strong. RPBE's error is mostly that of NH₃ and two alkanes, which it binds too weakly or not at all. In rev-vdW-DF2, 7 differences between them of over 0.2 eV (0.61 on average) were 25% off, and 100% had the right sign. So rev-vdW-DF2 missed our pass mark (0.2 eV and 25%, with differences under 50% off and 85% right in sign). Trends between faces are barely tested. No measured case had a halogen, a precursor or a large ligand, or was on Mo or a compound. In all 26 whole reactions that were checked against tabulated enthalpies (of metal halides, carbonyls and RuO₄), all four methods put the way from the gaseous precursor to the film too far uphill, by a mean 1.6 to 1.9 eV a molecule (47% to 57% of the mean size). Their spread doesn't show this error, and how it's shared among the steps is unknown."], "members": [{"member": "Al₃Ti(110)", "note": "Ti(CH3)2Cp2* is taken as it lands from the gas, with no full bond from its Ti to the slab. A form with one may be much lower, and may be the one in which it lands on another face.", "rev-vdW-DF2": 0.04, "r²SCAN+rVV10": 0.03, "optB88-vdW": 0.03, "RPBE": 0.57}, {"member": "C49-TiSi₂(021)", "note": "Ti(CH3)2Cp2* is taken as it lands from the gas, with no full bond from its Ti to the slab. A form with one may be much lower, and may be the one in which it lands on another face.", "rev-vdW-DF2": -0.12, "r²SCAN+rVV10": -0.13, "optB88-vdW": -0.15, "RPBE": 0.24}, {"member": "C54-TiSi₂(111)", "note": "Ti(CH3)2Cp2* is taken as it lands from the gas, with no full bond from its Ti to the slab. A form with one may be much lower, and may be the one in which it lands on another face.", "rev-vdW-DF2": -0.26, "r²SCAN+rVV10": -0.3, "optB88-vdW": -0.21, "RPBE": 0.19}, {"member": "C54-TiSi₂(131)", "note": "Ti(CH3)2Cp2* is taken as it lands from the gas, with no full bond from its Ti to the slab. A form with one may be much lower, and may be the one in which it lands on another face. Ti(cyclo[CCHCHCHCH])(CH3)2(Cp)* has a ring that lies on the slab, and holds its Ti by only one carbon, so it's well on the way to splitting.", "rev-vdW-DF2": -0.09, "r²SCAN+rVV10": 0.06, "optB88-vdW": -0.01, "RPBE": 0.65}, {"member": "TiN(100)", "note": "Ti(CH3)2Cp2* is taken as it lands from the gas, with no full bond from its Ti to the slab. A form with one may be much lower, and may be the one in which it lands on another face.", "rev-vdW-DF2": 0.37, "r²SCAN+rVV10": 0.03, "optB88-vdW": 0.26, "RPBE": 1.71}, {"member": "TiSi(210)", "note": "Ti(CH3)2Cp2* is taken as it lands from the gas, with no full bond from its Ti to the slab. A form with one may be much lower, and may be the one in which it lands on another face. Ti(cyclo[CCHCHCHCH])(CH3)2(Cp)* has a ring that lies on the slab, and holds its Ti by only one carbon, so it's well on the way to splitting.", "rev-vdW-DF2": -0.54, "r²SCAN+rVV10": -0.49, "optB88-vdW": -0.36, "RPBE": 0.38}, {"member": "Ti₅Si₃(0001)", "note": "Ti(CH3)2Cp2* is taken as it lands from the gas, with no full bond from its Ti to the slab. A form with one may be much lower, and may be the one in which it lands on another face. Ti(CH3)2Cp2* has no spin in r²SCAN+rVV10, which would make the slab a stronger magnet. Its energy includes rev-vdW-DF2's change with spin less the clean slab's, of -0.02 eV. Ti(CH3)2Cp2* had the program's warning on its electronic state: unconfirmed state. Ti(cyclo[CCHCHCHCH])(CH3)2(Cp)* has no spin in r²SCAN+rVV10, which would make the slab a stronger magnet. Its energy includes rev-vdW-DF2's change with spin less the clean slab's, of -0.02 eV. Ti(cyclo[CCHCHCHCH])(CH3)2(Cp)* had the program's warning on its electronic state: unconfirmed state. Ti(cyclo[CCHCHCHCH])(CH3)2(Cp)* has a ring that lies on the slab, and holds its Ti by only one carbon, so it's well on the way to splitting. H* has no spin in r²SCAN+rVV10, which would make the slab a stronger magnet. Its energy includes rev-vdW-DF2's change with spin less the clean slab's, of -0.03 eV. H* had the program's warning on its electronic state: changed order, unconfirmed state.", "rev-vdW-DF2": -1.57, "r²SCAN+rVV10": -1.55, "optB88-vdW": -1.44, "RPBE": -0.82}], "agreement": {"margin": 0.05, "all methods but RPBE": {"on_each_member's_sign": {"agree": 4, "disagree": 1, "too_close_to_tell": 2}, "on_each_pair's_order": {"agree": 17, "disagree": 0, "too_close_to_tell": 4}}, "all methods": {"on_each_member's_sign": {"agree": 1, "disagree": 4, "too_close_to_tell": 2}, "on_each_pair's_order": {"agree": 14, "disagree": 3, "too_close_to_tell": 4}}, "r²SCAN+rVV10 against rev-vdW-DF2": {"on_each_member's_sign": {"agree": 4, "disagree": 1, "too_close_to_tell": 2}, "on_each_pair's_order": {"agree": 17, "disagree": 0, "too_close_to_tell": 4}, "mean_difference": -0.0257, "mean_absolute_difference_as_percent_of_the_mean_size": 20.7, "mean_absolute_difference_in_changes_between_members_as_percent_of_their_mean_size": 23.5}, "optB88-vdW against rev-vdW-DF2": {"on_each_member's_sign": {"agree": 5, "disagree": 0, "too_close_to_tell": 2}, "on_each_pair's_order": {"agree": 19, "disagree": 0, "too_close_to_tell": 2}, "mean_difference": 0.0414, "mean_absolute_difference_as_percent_of_the_mean_size": 19.7, "mean_absolute_difference_in_changes_between_members_as_percent_of_their_mean_size": 17.9}, "RPBE against rev-vdW-DF2": {"on_each_member's_sign": {"agree": 2, "disagree": 4, "too_close_to_tell": 1}, "on_each_pair's_order": {"agree": 16, "disagree": 3, "too_close_to_tell": 2}, "mean_difference": 0.727, "mean_absolute_difference_as_percent_of_the_mean_size": 170.2, "mean_absolute_difference_in_changes_between_members_as_percent_of_their_mean_size": 57.3}}}, {"quantity": "the barrier, as the rise from the reactants to the highest of them, the top and the products, in eV", "methods_and_checks": ["Plane-wave PAW DFT. rev-vdW-DF2 made the structures and vibrations, from starts that learned potentials proposed, and r²SCAN+rVV10, optB88-vdW and RPBE are single points on those structures. optB88-vdW is close kin to rev-vdW-DF2, so their agreement shows little, and RPBE has no dispersion, so it binds large fragments too weakly. A star marks what is adsorbed. Each fragment is alone in its cell on a clean face, where a film that grows is crowded and rough. Energies are electronic, with no zero-point energy unless they say so. Against 15 barriers of small molecules on Ru, Rh, Ir and NiAl, derived from measurements (three are those of functionals that match molecular beams, one of them RPBE), the mean absolute error was 0.41 eV (46% of the mean size) in rev-vdW-DF2, 0.50 (55%) in r²SCAN+rVV10, 0.35 (39%) in optB88-vdW and 0.16 (18%) in RPBE. On average rev-vdW-DF2 put the 7 from the gas 0.56 eV (77%) too low, the 5 splittings on the surface 0.29 eV (31%) too low and the 3 recombinations 0.28 eV (22%) too high. In rev-vdW-DF2, 29 differences between them of over 0.2 eV (0.87 on average) were 58% off, and 86% had the right sign. So rev-vdW-DF2 missed our pass mark (0.2 eV and 25%, with differences under 50% off and 85% right in sign). RPBE met it. Trends between faces are barely tested. No measured case had a halogen, a precursor or a large ligand, or was on Mo or a silicide. In all 26 whole reactions that were checked against tabulated enthalpies (of metal halides, carbonyls and RuO₄), all four methods put the way from the gaseous precursor to the film too far uphill, by a mean 1.6 to 1.9 eV a molecule (47% to 57% of the mean size). Their spread doesn't show this error, and how it's shared among the steps is unknown."], "members": [{"member": "Al₃Ti(110)", "note": "Ti(CH3)2Cp2* is taken as it lands from the gas, with no full bond from its Ti to the slab. A form with one may be much lower, and may be the one in which it lands on another face. On PET-MAD the molecule broke as it landed in 21 of 112 tries, so it probably also has a faster way to split than this one.", "rev-vdW-DF2": 1.19, "r²SCAN+rVV10": 1.27, "optB88-vdW": 1.24, "RPBE": 1.63}, {"member": "C49-TiSi₂(021)", "note": "Ti(CH3)2Cp2* is taken as it lands from the gas, with no full bond from its Ti to the slab. A form with one may be much lower, and may be the one in which it lands on another face. ", "r²SCAN+rVV10": 1.6, "optB88-vdW": 1.52, "RPBE": 1.83}, {"member": "C54-TiSi₂(111)", "note": "Ti(CH3)2Cp2* is taken as it lands from the gas, with no full bond from its Ti to the slab. A form with one may be much lower, and may be the one in which it lands on another face.", "rev-vdW-DF2": 0.97, "r²SCAN+rVV10": 1.1, "optB88-vdW": 1.14, "RPBE": 1.58}, {"member": "C54-TiSi₂(131)", "note": "Ti(CH3)2Cp2* is taken as it lands from the gas, with no full bond from its Ti to the slab. A form with one may be much lower, and may be the one in which it lands on another face. Ti(cyclo[CCHCHCHCH])(CH3)2(Cp)* has a ring that lies on the slab, and holds its Ti by only one carbon, so it's well on the way to splitting.", "rev-vdW-DF2": 0.93, "r²SCAN+rVV10": 0.97, "optB88-vdW": 0.93, "RPBE": 1.07}, {"member": "TiN(100)", "note": "Ti(CH3)2Cp2* is taken as it lands from the gas, with no full bond from its Ti to the slab. A form with one may be much lower, and may be the one in which it lands on another face.", "rev-vdW-DF2": 1.1, "r²SCAN+rVV10": 1.07, "optB88-vdW": 1.16, "RPBE": 1.71}, {"member": "TiSi(210)", "note": "Ti(CH3)2Cp2* is taken as it lands from the gas, with no full bond from its Ti to the slab. A form with one may be much lower, and may be the one in which it lands on another face. Ti(cyclo[CCHCHCHCH])(CH3)2(Cp)* has a ring that lies on the slab, and holds its Ti by only one carbon, so it's well on the way to splitting.", "rev-vdW-DF2": 1.21, "r²SCAN+rVV10": 1.27, "optB88-vdW": 1.22, "RPBE": 1.39}, {"member": "Ti₅Si₃(0001)", "note": "Ti(CH3)2Cp2* is taken as it lands from the gas, with no full bond from its Ti to the slab. A form with one may be much lower, and may be the one in which it lands on another face. Ti(CH3)2Cp2* has no spin in r²SCAN+rVV10, which would make the slab a stronger magnet. Its energy includes rev-vdW-DF2's change with spin less the clean slab's, of -0.02 eV. Ti(CH3)2Cp2* had the program's warning on its electronic state: unconfirmed state. Ti(cyclo[CCHCHCHCH])(CH3)2(Cp)* has no spin in r²SCAN+rVV10, which would make the slab a stronger magnet. Its energy includes rev-vdW-DF2's change with spin less the clean slab's, of -0.02 eV. Ti(cyclo[CCHCHCHCH])(CH3)2(Cp)* had the program's warning on its electronic state: unconfirmed state. Ti(cyclo[CCHCHCHCH])(CH3)2(Cp)* has a ring that lies on the slab, and holds its Ti by only one carbon, so it's well on the way to splitting. H* has no spin in r²SCAN+rVV10, which would make the slab a stronger magnet. Its energy includes rev-vdW-DF2's change with spin less the clean slab's, of -0.03 eV. H* had the program's warning on its electronic state: changed order, unconfirmed state. The top has no spin in r²SCAN+rVV10, which would make the slab a stronger magnet. Its energy includes rev-vdW-DF2's change with spin less the clean slab's, of -0.02 eV. The top had the program's warning on its electronic state: unconfirmed state. ", "rev-vdW-DF2": 0.46, "r²SCAN+rVV10": 0.54, "optB88-vdW": 0.47, "RPBE": 0.74}]}]}